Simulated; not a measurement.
{"conductor": "NiAl (CsCl type)", "boundary": "Σ5 (310)[001] symmetric tilt boundary", "disorientation_deg": 36.9, "series": ["The resistance of grain boundaries in NiAl (CsCl type): symmetric tilt about [001]", "The resistance of grain boundaries in NiAl (CsCl type): the misorientation of the (310) twin, on other planes through [001]", "The resistance of the Σ5 (310)[001] symmetric tilt boundary in cubic conductors"], "method": "Landauer transmission at zero bias between two semi-infinite perfect crystals, from plane-wave PAW DFT in our DFT code, in r²SCAN, PBEsol and LAK (the meta-GGA of Lebeda, Aschebrock and Kümmel), all on one structure. The junction's potential comes from a slab of 110 atoms, with about 15 Å or more of each crystal, k-points that span 38 Å or more, a Gaussian smearing of 0.1 eV and no search for lower electronic states. The program then solved that slab again with Fermi–Dirac occupations at 300 K, on k-points that it chose for an error of 1% in the resistance (126 inequivalent ones in r²SCAN, where the table of runs counts the first run's). Each crystal's potential comes from a bulk run of its own. The plane waves fade out smoothly around 480 eV in r²SCAN, 360 eV in PBEsol and 570 eV in LAK. The conductance per area, G, is averaged over the electrons' energies at 300 K, with the atoms at rest, and is summed over 611 inequivalent k-points in r²SCAN, which the program refined. With G₁ and G₂ the perfect crystals' ballistic conductances, the specific resistance is 1/G − (1/G₁ + 1/G₂)/2, a formula that takes the arriving electrons' directions to be randomised. 1 fΩ m² is 10⁻¹⁵ Ω m².", "structure_found_by": "The clean boundary is flat, ordered and at 0 K. 664 trials on interatomic potentials, ranked by the learned potential PET-MAD, proposed its forms, at the crystal's own composition. r²SCAN relaxed the best in a periodic bicrystal, whose boundaries are about 13 Å apart, and this is the lowest that ended soundly, or the simplest that ties with it. It was then set between two perfect crystals at r²SCAN's lattice, which were held at the offset of that bicrystal's grains, and r²SCAN relaxed the 19 Å between them again, in a slab with about 7 Å or more of each.", "tests": "On 15 ordered grain boundaries in 11 conductors, 25 Å of each crystal in the slab changed the resistance by at most 0.5%. Relaxing a region about 10 Å thicker around each of those boundaries changed its resistance by at most 2%. As a second code, SIESTA with TBtrans repeated 200 of our smaller ordered boundaries in PBEsol, on the same structures and by the same formula. Of those, 95 had a guest, and 183 were drawn at random. It gave no result on 2 more. Our DFT code's whole resistance differed from SIESTA's by a median 1.3%, and by at most 20%.", "lab_check": "We found no usable measurement of the resistance of a boundary or fault in such a compound. On elemental metals' clean boundaries this method missed its lab check, as in earlier studies, since real polycrystals resisted up to several times as much.", "results": {"r²SCAN": {"specific_resistance_fOhm_m2": 0.574, "conductance_per_fOhm_m2": 0.6355, "perfect_crystal's_ballistic_conductance_per_fOhm_m2": 1.0, "percent_of_channels_reflected": 36.5, "program's_estimate_of_the_k_sum's_error_in_the_conductance_percent": 0.7}, "PBEsol": {"specific_resistance_fOhm_m2": 0.556, "conductance_per_fOhm_m2": 0.6453, "perfect_crystal's_ballistic_conductance_per_fOhm_m2": 1.01, "percent_of_channels_reflected": 35.9, "program's_estimate_of_the_k_sum's_error_in_the_conductance_percent": 0.6}, "LAK": {"specific_resistance_fOhm_m2": 0.594, "conductance_per_fOhm_m2": 0.6264, "perfect_crystal's_ballistic_conductance_per_fOhm_m2": 0.998, "percent_of_channels_reflected": 37.2, "program's_estimate_of_the_k_sum's_error_in_the_conductance_percent": 0.6}}, "range_across_methods_as_percent_of_their_mean": 6.7, "resistivity_that_one_such_boundary_across_a_line_every_10_nm_would_add_uOhm_cm": {"r²SCAN": 5.74, "PBEsol": 5.56, "LAK": 5.94}, "copper_calculated_likewise": {"boundary": "Σ5 (210)[001] symmetric tilt boundary", "specific_resistance_fOhm_m2": {"r²SCAN": 0.142, "PBEsol": 0.14, "LAK": 0.146}, "this_boundary's_over_that": {"r²SCAN": 4.0, "PBEsol": 4.0, "LAK": 4.1}}, "the_boundary": {"about": "In r²SCAN, for the clean boundary in the periodic bicrystal. A bond joins unlike atoms within 3.1 Å. An atom is disturbed if its neighbours lie, as a root mean square, over a tenth of the shortest bond from their places in either grain.", "lattice_constants_A": [2.864, 2.864, 2.864], "energy_J_m2": 1.22, "excess_volume_A3_per_A2": 0.39, "repeat's_area_A2": 25.9, "the_boundary's_plane_is": "a mirror", "disturbed_atoms_per_nm2": 38.6, "net_bonds_missing_per_nm2": 15.4, "shortest_distances_A": {"bicrystal": {"Al–Al": 2.55, "Al–Ni": 2.41, "Ni–Ni": 2.36}, "bulk": {"Al–Al": 2.86, "Al–Ni": 2.48, "Ni–Ni": 2.86}}}, "its_electrons": {"method": "r²SCAN", "percent_reflected_at_0.15_eV_below_the_Fermi_level_at_it_and_0.15_eV_above": [34, 36, 39]}, "structure": {"repeat_in_the_plane_A": [[2.8638, 0.0, 0.0], [0.0, 9.056, 0.0]], "lower_crystal": {"fills_the_heights_below_A": 3.366, "vectors_A": [[2.8638, 0.0, 0.0], [0.0, 9.056, 0.0], [0.0, -2.7168, 0.9056]], "atoms_A": [["Ni", 0.0, 5.434, 4.725], ["Al", 1.432, 4.528, 6.536]]}, "atoms_between_A": [["Al", 1.432, 3.618, 3.828], ["Ni", 0.0, 8.151, 3.8], ["Al", 1.432, 0.908, 4.728], ["Ni", 0.0, 5.437, 4.722], ["Al", 1.432, 7.257, 5.62], ["Ni", 0.0, 2.71, 5.655], ["Al", 1.432, 4.53, 6.533], ["Ni", 0.0, 0.014, 6.544], ["Ni", 0.0, 6.352, 7.423], ["Al", 1.432, 1.804, 7.469], ["Al", 1.432, 8.169, 8.335], ["Ni", 0.0, 3.62, 8.35], ["Al", 1.432, 5.429, 9.233], ["Ni", 0.0, 0.89, 9.321], ["Ni", 0.0, 7.286, 10.099], ["Al", 1.432, 2.718, 10.16], ["Ni", 0.0, 4.481, 11.076], ["Al", 1.432, -0.005, 11.211], ["Al", 1.432, 6.351, 11.799], ["Ni", 0.0, 1.852, 11.889], ["Al", 1.432, 3.654, 13.072], ["Ni", 0.0, 8.051, 13.072], ["Ni", 0.0, 1.852, 14.255], ["Al", 1.432, 6.351, 14.345], ["Al", 1.432, -0.005, 14.933], ["Ni", 0.0, 4.481, 15.067], ["Al", 1.432, 2.718, 15.984], ["Ni", 0.0, 7.286, 16.045], ["Ni", 0.0, 0.89, 16.823], ["Al", 1.432, 5.429, 16.911], ["Ni", 0.0, 3.62, 17.794], ["Al", 1.432, 8.169, 17.809], ["Al", 1.432, 1.804, 18.675], ["Ni", 0.0, 6.352, 18.721], ["Al", 1.432, 4.53, 19.611], ["Ni", 0.0, 0.014, 19.6], ["Al", 1.432, 7.257, 20.524], ["Ni", 0.0, 2.71, 20.489], ["Al", 1.432, 0.908, 21.416], ["Ni", 0.0, 5.437, 21.422], ["Al", 1.432, 3.618, 22.316], ["Ni", 0.0, 8.151, 22.344]], "upper_crystal": {"fills_the_heights_above_A": 22.777, "vectors_A": [[-2.8638, 0.0, 0.0], [0.0, -9.056, 0.0], [0.0, 2.7168, 0.9056]], "atoms_A": [["Ni", 2.864, 3.622, 17.797], ["Al", 1.432, 4.528, 19.608]]}}, "run_times": ["r²SCAN relaxation between two leads, in our DFT code (74 atoms): 13 s on one H200.", "r²SCAN transmission in our DFT code (110 atoms): 110 s on one H200.", "PBEsol transmission in our DFT code (110 atoms): 90 s on one H200.", "LAK transmission in our DFT code (110 atoms): 144 s on one H200."]}